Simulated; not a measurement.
{"formula": "Zr4C2SbTe", "space_group": "P-6m2", "property": "Mössbauer parameters", "of": {"nucleus": "121Sb"}, "method": {"name": "r²SCAN", "program": "dft", "known_error": "In our tests its isomer shifts missed 16 measured ones by 0.5 mm/s on average, and its quadrupole couplings missed 83 measured ones of various elements, three of them Sb's, by 10% in the median."}, "notes": ["The parameters are for atoms at rest. Velocities are for the γ ray of 37.13 keV. The coupling is eQVzz, for the ground level's tabulated quadrupole moment Q of −543 mb (Stone, IAEA, INDC(NDS)-0833, 2021).", "The isomer shift is against InSb, from the density at the nucleus by a straight line that is fitted to the measured shifts of 16 sites. In our tests that line put InSb itself at +0.47 mm/s, and not at zero. How well it ranks similar crystals hasn't been tested.", "Spin–orbit coupling is left out, which can move the gradients at and beside Sb and Te. In our tests it moved some heavy elements' by next to nothing, and Bi's in Bi₂Se₃ by over half."], "structure": {"cell": {"a": 3.517, "c": 13.554}, "sites": [["Zr", "2g", 0, 0, 0.341], ["Zr", "2h", "1/3", "2/3", 0.164], ["C", "2i", "2/3", "1/3", 0.2525], ["Sb", "1a", 0, 0, 0], ["Te", "1d", "1/3", "2/3", 0.5]], "relaxed_in": "r²SCAN", "starting_structure": "a calculated one from the Open Quantum Materials Database"}, "values": {"sites": {"Sb": {"isomer_shift_mm_per_s": 0.48, "quadrupole_coupling_mm_per_s": 7.91, "Vzz_1e21_V_per_m2": -18.0, "asymmetry": 0, "Vzz_axis": "along c"}}}, "ground_state": {"method": "r²SCAN", "program": "dft", "energy_above_hull_meV_per_atom": 12, "magnetic_order": "none"}, "notes_on_the_results": {"notes": ["By Löwdin's projections, Sb's valence shell holds 1.59 s and 3.66 p electrons, of which the p orbital along the axis of Vzz holds 1.34 electrons, and the two across it 1.16 each on average. These counts move charge from anions to cations, so they compare only between sites with like neighbours, and to about 0.03 electron. In our tests an imbalance of under 0.2 electron followed the gradient poorly. In a few test crystals an s electron was worth about −19 mm/s of shift, and a p electron +1."]}, "run_times": {"this_property": ["r²SCAN single point with electric field gradients (8 atoms, 3,174 k-points): 15 s on 16 vCPUs (AMD EPYC).", "r²SCAN single point with electric field gradients (8 atoms, 1,620 k-points): 33 s on 4 vCPUs (AMD EPYC).", "r²SCAN single point (8 atoms, 784 k-points): 30 s on 4 vCPUs (AMD EPYC).", "Together these used 8.2 vCPU-minutes."]}}